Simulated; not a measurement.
{"compound": "Zn(bipy)(acac)2", "formula": "C20H22N2O4Zn", "g_per_mol": 419.8, "ligands_with_charges_guessed_from_their_bond_lengths": {"bipy": "c1ccnc(c1)-c1ccccn1, bound by 2 N", "acac": "CC(=O)C=C(C)[O-], bound by 2 O"}, "crystal": "The start is a measured structure (at 110 K, Brahma et al., 2008, doi:10.1107/S0108270108003818; COD 2016495). As it's used here, it's in P2_12_12_1 and is made of molecules, with 4 C20H22N2O4Zn in a primitive cell.", "method": "Plane-wave PAW DFT in VASP 6.6.1, at 520 eV, without spin–orbit coupling. rev-vdW-DF2 relaxed the crystal, with its cell and in its starting symmetry unless a mode at Γ proved clearly unstable, and the free molecule. r²SCAN-D4, r²SCAN+rVV10 and, in all but the dearest crystals, PBE0-D4 are single points on those structures. The compound is taken to stay this crystal and to evaporate whole: melting, other crystal forms, the loss of a ligand and decomposition weren't calculated, so a value doesn't show that it can be sublimed. Each molecule is in a cube that keeps it over 9 Å from its images, with a dipole correction. The crystal's k-mesh is 2×1×1 for its energies, in a primitive cell of 8.0×15.3×15.5 Å, and repeats over at least 10.5 Å for its relaxation. PBE0's exact exchange is cut off at 7 Å in both phases. No larger or smaller molecule was tried in the vapour. Its vibrations weren't calculated, so it has no vapour pressure, and the crystal's stability is untested.", "known_errors": ["In a check against measurements, rev-vdW-DF2 met our marks for enthalpies and temperatures, but missed our mark for changes between like compounds. They're mostly halides, carbonyls, cyclopentadienyls and β-diketonates, with no amide or alkoxide. Some vibrations, single points and gases' shapes were redone after its first scores.", "On 69 measured crystals the enthalpy's mean error was 13% in rev-vdW-DF2, 13% in r²SCAN-D4, 19% in r²SCAN+rVV10 and 11% in PBE0-D4, with biases of +8%, +3%, +17% and +3%. Part of that is the measurements', as two of one compound differ by 13% on average, in the 39 that have several. In rev-vdW-DF2 the change between 92 like pairs was off by 14 kJ/mol (81% of its mean size), with the right sign in 40 of the 53 changes of 10 kJ/mol or more.", "On 29, the kelvins at which a measured pressure is reached were off by 8%, 12%, 8% and 12%, in that order of methods, and the pressures by a mean 1.0, 1.6, 1.0 and 1.7 powers of ten. For the 16 metal-organics, hypothetical packings included, log10 of the calculated pressure over the measured one averaged +1.2, +1.9, +0.1 and +2.4, and 9 M(acac)3's entropies of sublimation were 12 to 20% too high, which r²SCAN+rVV10's high enthalpies offset.", "Hypothetical packings were off by 24% in 25 enthalpies and 15% in 6 temperatures, in rev-vdW-DF2. The worst temperature, ZrBr4's, was off by -44%.", "A second DFT program, our DFT code, repeated 44 early crystals' static energies on the same structures. It differed by a mean 1.5% in r²SCAN+rVV10, but was always lower in rev-vdW-DF2: by 4 to 7% for compounds with carbon, and by up to 18% for halides.", "In small crystals, 680 eV (six tested) or finer grids (five) moved the static energies by 0.6% at most. Another 3 Å on the least vacuum and the mesh's least repeat (eleven) moved them by up to 0.3%, or 2% in SbI3. A larger cell for the vibrations moved six crystals' entropies by up to 1.6%, and their lowest optical modes by up to 7%, but in 39 whose first cell had forces of over 0.04 eV/Å it moved the entropy by up to 6%, and in 17 of those a low mode by 10 to 58%. ", "For a random 30 early molecules of over 35 atoms, a longer search of the gas's shapes, from another seed, gained at most 0.6 kJ/mol (0.3% of the static energy). "], "spin": {"net_unpaired_electrons": "0", "about": "No other spin of the crystal's own molecule was calculated."}, "sublimation": [{"change": "Zn(bipy)(acac)2, crystal → Zn(bipy)(acac)2, gas", "static_energy_kJ_per_mol": {"rev-vdW-DF2": 183.0, "r²SCAN-D4": 176.0, "r²SCAN+rVV10": 192.5, "PBE0-D4": 172.4, "range": "20.1 kJ/mol, 11% of their mean size"}, "enthalpy_at_298_K_kJ_per_mol_guessed_as_2RT_less": {"rev-vdW-DF2": 178.0, "r²SCAN-D4": 171.0, "r²SCAN+rVV10": 187.6, "PBE0-D4": 167.5, "range": "20.1 kJ/mol, 11% of their mean size"}}], "parts_of_the_first_static_energy_kJ_per_mol": {"parting_the_rigid_molecules_in_rev-vdW-DF2": 197.7, "their_relaxing_in_the_gas_in_rev-vdW-DF2": -14.7, "the_D4_term_of_r²SCAN-D4": 93.9, "the_D4_term_of_PBE0-D4": 157.9}, "in_rev-vdW-DF2": {"mean_bonds_Å": {"measured": {"Zn–O": 2.063, "Zn–N": 2.202}, "relaxed_crystal": {"Zn–O": 2.088, "Zn–N": 2.193}, "gas": {"Zn–O": 2.074, "Zn–N": 2.179}}, "crystal": {"density_g_per_cm3": 1.467, "short_contacts_between_molecules_Å": {"O···H": 2.22, "C···H": 2.71, "O···C": 3.09}, "space_group": "P2_12_12_1", "hall_symbol": "P 2ac 2ab", "cell_Å_and_degrees": [8.029, 15.295, 15.474, 90.0, 90.0, 90.0], "fractional_sites": "Zn 0.7200 0.6084 0.1946; O 0.9615 0.6031 0.1436; O 0.7230 0.4738 0.2063; O 0.8072 0.6440 0.3158; O 0.4763 0.6016 0.2466; N 0.6226 0.6068 0.0628; N 0.6613 0.7458 0.1655; C 0.5151 0.6184 0.8929; C 0.4980 0.9038 0.1378; C 0.5726 0.5389 0.9256; C 0.5911 0.8907 0.2128; C 0.5146 0.6924 0.9455; C 0.4894 0.8373 0.0764; C 0.9924 0.4469 0.1466; C 0.5436 0.6493 0.3894; C 0.6257 0.5364 0.0114; C 0.6707 0.8106 0.2237; C 0.5688 0.6840 0.0312; C 0.5729 0.7585 0.0924; C 0.0449 0.5334 0.1282; C 0.8399 0.4215 0.1840; C 0.7169 0.6607 0.3823; C 0.4339 0.6198 0.3239; C 0.2154 0.5458 0.0891; C 0.8059 0.3253 0.1986; C 0.8090 0.6985 0.4591; C 0.2529 0.6053 0.3469; H 0.4722 0.6226 0.8261; H 0.4313 0.9652 0.1278; H 0.5780 0.4806 0.8850; H 0.5984 0.9415 0.2621; H 0.4773 0.7559 0.9192; H 0.4184 0.8465 0.0170; H 0.0792 0.3947 0.1294; H 0.4885 0.6635 0.4523; H 0.6725 0.4763 0.0410; H 0.7455 0.7965 0.2810; H 0.2110 0.5965 0.0387; H 0.2655 0.4849 0.0615; H 0.3016 0.5689 0.1400; H 0.7741 0.3138 0.2670; H 0.9116 0.2831 0.1809; H 0.6951 0.3056 0.1611; H 0.9245 0.6616 0.4714; H 0.7325 0.7004 0.5179; H 0.8472 0.7660 0.4431; H 0.1705 0.6268 0.2942; H 0.2173 0.6382 0.4074; H 0.2327 0.5344 0.3556"}, "gas": {"Zn(bipy)(acac)2": {"search": "The learned potential OrbMol-v2 relaxed 16 shaken starts, with any groups turned, and no other isomer tried. DFT relaxed the shape that it has in the crystal's start, and the potential's lowest. They ended within 0.3 kJ/mol.", "ligand_atoms_at_bonding_distance": "Zn has 2 N and 4 O", "dipole_D": 6.1, "structure_Å": "Zn -0.102 -0.273 0.023; O 1.326 -0.970 -1.315; O -1.538 -1.267 -1.091; O 0.399 -1.786 1.347; O -1.564 0.333 1.368; N -0.419 1.611 -1.027; N 1.422 1.077 0.802; C -0.819 4.092 -2.185; C 3.404 2.833 1.606; C -1.651 3.021 -2.509; C 3.354 1.542 2.128; C 0.215 3.901 -1.271; C 2.447 3.231 0.675; C 0.000 -2.807 -2.087; C -1.714 -1.786 2.471; C -1.412 1.789 -1.900; C 2.338 0.691 1.693; C 0.392 2.634 -0.702; C 1.457 2.320 0.288; C 1.207 -2.096 -1.904; C -1.280 -2.365 -1.698; C -0.479 -2.347 2.092; C -2.175 -0.498 2.121; C 2.490 -2.694 -2.442; C -2.481 -3.232 -2.012; C -0.117 -3.729 2.594; C -3.506 -0.028 2.670; H -0.975 5.073 -2.638; H 4.185 3.529 1.918; H -2.471 3.134 -3.218; H 4.087 1.194 2.856; H 0.866 4.733 -1.004; H 2.481 4.235 0.253; H 0.060 -3.767 -2.600; H -2.357 -2.386 3.115; H -2.022 0.904 -2.100; H 2.234 -0.337 2.053; H 2.997 -1.952 -3.078; H 2.326 -3.617 -3.014; H 3.163 -2.908 -1.596; H -2.977 -3.508 -1.067; H -2.218 -4.144 -2.564; H -3.209 -2.648 -2.597; H 0.028 -4.395 1.728; H -0.880 -4.156 3.259; H 0.846 -3.683 3.127; H -3.372 0.947 3.162; H -3.951 -0.739 3.379; H -4.201 0.127 1.829"}}}, "run_times": ["r²SCAN single point on a molecule, to choose its spin, in VASP (49 atoms): 83 s on 16 vCPUs (AMD EPYC).", "rev-vdW-DF2 relaxation of a crystal and its cell in VASP (196 atoms): 2,913 s on 16 vCPUs (AMD EPYC).", "single points on a crystal, up to r²SCAN+rVV10, in VASP (196 atoms): 1,675 s on 16 vCPUs (AMD EPYC).", "single points on a crystal, up to PBE0, in VASP (196 atoms): 8,409 s on 16 vCPUs (AMD EPYC).", "rev-vdW-DF2 single point on a molecule in its crystal's shape, in VASP (49 atoms): 215 s on 16 vCPUs (AMD EPYC).", "a search of a molecule's shapes, with the learned potential OrbMol-v2 (49 atoms): 83 s on 8 vCPUs (Intel Xeon).", "rev-vdW-DF2 relaxation of a molecule in VASP, 2 runs (49 atoms): 811 to 1,914 s each on 16 vCPUs (Intel Xeon).", "single points on a molecule, up to r²SCAN+rVV10, in VASP (49 atoms): 740 s on 16 vCPUs (Intel Xeon).", "single points on a molecule, up to PBE0, in VASP (49 atoms): 672 s on 16 vCPUs (AMD EPYC)."]}